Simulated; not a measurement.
{"series": "Films of HfIr3 (space group Pm-3m) with diffuse faces", "what_changes": "the face and the current's direction", "about": "These values are gathered from the members' own records, and the series may have further members that aren't given here. A pair of members is compared in the methods that have both. The methods disagree on it if two put it in opposite orders, each by more than any stated margin, and it's otherwise too close to tell if one is within that margin. Signs are counted likewise. A percentage is null where the mean size is within the margin. Agreement between methods doesn't show that they're right.", "quantities": [{"quantity": "the resistivity at 10 nm and 295 K, in µΩ cm", "methods_and_checks": ["Plane-wave PAW DFT, on perfect crystals, each at its functional's own 0 K lattice. Each film or square line is a flawless single crystal at 295 K, with the bulk's bands, and with walls that are assumed to scatter every electron diffusely. Grain boundaries, liners, surface states and confinement are left out, so the narrowest widths only show that model's limit. It's solved in the relaxation-time approximation, in which each state takes the transport time of the nearest patch of the Fermi surface in the bulk's full Boltzmann solution for scattering by phonons. A mean is over 192 evenly spread orientations, as for long grains in series. This model passed its lab check on elemental metals' films. With diffuse faces the main method differed from 16 measured rises in resistivity of thin single-crystal films, of 6 elemental metals and nearly all from one laboratory, by 39% on average (12 too low), where our limit for passing is 50%, and gave about half of the one magnet's. It differed from 12 less certain values by a factor of 1.5 on average. An earlier study of this model missed a stricter limit on more films. Lines are unchecked. No compound has a firm check. The indices count a conventional cell whose a, b and c are 3.94, 3.94 and 3.94 Å."], "members": [{"member": "(001), with the current along [100]", "r²SCAN": 15.3, "PBEsol": 15.2, "RPBE": 17.2, "r²SCAN with spin–orbit coupling": 18.0}, {"member": "(001), with the current at right angles to [100]", "r²SCAN": 15.3, "PBEsol": 15.2, "RPBE": 17.2, "r²SCAN with spin–orbit coupling": 18.0}, {"member": "(110), with the current along [001]", "r²SCAN": 14.9, "PBEsol": 14.9, "RPBE": 16.9, "r²SCAN with spin–orbit coupling": 17.8}, {"member": "(110), with the current at right angles to [001]", "r²SCAN": 14.3, "PBEsol": 14.3, "RPBE": 16.3, "r²SCAN with spin–orbit coupling": 17.3}, {"member": "(111), with the current along [10-1]", "r²SCAN": 15.0, "PBEsol": 14.9, "RPBE": 16.9, "r²SCAN with spin–orbit coupling": 17.8}, {"member": "(111), with the current at right angles to [10-1]", "r²SCAN": 15.0, "PBEsol": 14.9, "RPBE": 16.9, "r²SCAN with spin–orbit coupling": 17.8}], "agreement": {"margin": 0.1, "all methods": {"on_each_member's_sign": {"agree": 6, "disagree": 0}, "on_each_pair's_order": {"agree": 11, "disagree": 0, "too_close_to_tell": 4}}, "PBEsol against r²SCAN": {"on_each_member's_sign": {"agree": 6, "disagree": 0}, "on_each_pair's_order": {"agree": 11, "disagree": 0, "too_close_to_tell": 4}, "mean_difference": -0.0667, "mean_absolute_difference_as_percent_of_the_mean_size": 0.4, "mean_absolute_difference_in_changes_between_members_as_percent_of_their_mean_size": 12.9}, "RPBE against r²SCAN": {"on_each_member's_sign": {"agree": 6, "disagree": 0}, "on_each_pair's_order": {"agree": 11, "disagree": 0, "too_close_to_tell": 4}, "mean_difference": 1.93, "mean_absolute_difference_as_percent_of_the_mean_size": 12.9, "mean_absolute_difference_in_changes_between_members_as_percent_of_their_mean_size": 12.9}, "r²SCAN with spin–orbit coupling against r²SCAN": {"on_each_member's_sign": {"agree": 6, "disagree": 0}, "on_each_pair's_order": {"agree": 11, "disagree": 0, "too_close_to_tell": 4}, "mean_difference": 2.82, "mean_absolute_difference_as_percent_of_the_mean_size": 18.8, "mean_absolute_difference_in_changes_between_members_as_percent_of_their_mean_size": 33.9}}}]}